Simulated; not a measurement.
{"formula": "MgNiRhO4", "space_group": "Imma", "property": "band gap", "method": {"name": "HSE06, without phonons or spin–orbit coupling", "program": "dft", "known_error": "In our tests on 44 magnetic insulators of 3d metals, HSE06 missed the measured gap, mostly an edge of absorption, by 0.7 eV on average, and was usually too wide."}, "notes": ["An atomic sphere holds only a third to three quarters of a 4d or 5d ion's spin.", "Coordinates of k are in the reciprocal axes of the conventional cell.", "The remaining notes are on the crystal's structure and ground state.", "r²SCAN+U can choose the wrong magnetic order, or give one to a crystal that really has none."], "caution": "Some of these results are doubtful; see the notes after them.", "values": {"band_gap_eV": 0.09, "gap_type": "direct", "valence_top_at": "zone-boundary point k = (0, 0, 1)", "conduction_bottom_at": "zone-boundary point k = (0, 0, 1)", "least_direct_gap_eV": 0.09, "sizes_of_the_largest_moments_within_atomic_spheres_μB": {"Ni": 1.63, "Rh": 0.53}}, "structure": {"cell": {"a": 5.875, "b": 6.025, "c": 8.495}, "sites": [["Mg", "4e", 0, 0.25, 0.6358], ["Ni", "4c", 0.25, 0.25, 0.25], ["Rh", "4a", 0, 0, 0], ["O", "8h", 0, 0.0217, 0.2328], ["O", "8i", 0.2294, 0.25, 0.0028]], "relaxed_in": "r²SCAN+U (U = 2.4 eV on Ni)", "starting_structure": "a calculated one from the Alexandria database"}, "ground_state": {"method": "r²SCAN+U", "program": "dft", "energy_above_hull_meV_per_atom": 50, "band_gap_eV": 0.0, "magnetic_order": "ferrimagnetic"}, "notes_on_the_results": {"notes": ["Both edges belong to the majority spin.", "HSE06 can hold up moments and open a false gap in a compound of a 4d or 5d metal that is really a metal, as many ruthenates and molybdates are.", "The remaining notes are on the crystal's structure and ground state.", "The crystal comes out as a metal with its U, which suits insulators: a U favours moments, and an order of charges or orbitals that would open a gap can be missed.", "The ground state leaves out spin–orbit coupling, which is strong on Rh, and can change or remove the moments, and with them the order and any gap."]}, "run_times": {"this_property": ["HSE06 single point with band energies, 4 runs (14 atoms, 5×5×5 k-mesh, spin-polarised): from 60 s (bands at 4 k-points) to 71 s (bands at 14 k-points) on 16 vCPUs (AMD EPYC), summing to 4.2 min.", "PBEsol+U single point, 6 runs (14 atoms, 16 k-points, spin-polarised): 6 to 9 s each on 4 vCPUs (AMD EPYC), summing to 45 s.", "PBEsol+U search for the lowest filling of the orbitals (14 atoms, 16 k-points, spin-polarised, light settings): 79 s on 4 vCPUs (AMD EPYC).", "Together these used 76 vCPU-minutes."]}}